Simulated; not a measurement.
{"step": "cyclo[C(CH3)N(CH3)SiN(CH3)]* → SiN(C(CH3)(NCH3))(CH3)*", "face": "Ni(111)", "about": "Part of a network of reactions for the thermal atomic layer deposition of Ni on itself. The slab was cut from the crystal at rev-vdW-DF2's lattice (a = 3.497 Å), and is 6.1 Å thick, with its lowest 50% of atoms held. It's a magnet in rev-vdW-DF2, with up to 0.7 μB on an atom, and the learned potentials that proposed its structures take no spin. In rev-vdW-DF2's tests of this slab with Cl, CO and an adatom, a finer k-mesh than the energies' moved an energy of adsorption by up to 0.01 eV (0.8%), a wider cell (where the site was the same) by 0.007 eV (0.4%), and more held layers by 0.01 eV (0.6%), where the percentages are of those energies' mean size. r²SCAN+rVV10 makes the clean slab a stronger magnet than rev-vdW-DF2 does (0.81 μB an atom against 0.65), and can stand apart on it: counted from CH₄ and H₂, it puts a C atom 0.48 eV higher, against at most 0.13 on the pure metals without spin.", "method": "Plane-wave PAW DFT in our DFT code. rev-vdW-DF2 made the structures and vibrations, from starts that learned potentials proposed, and r²SCAN+rVV10, optB88-vdW and RPBE are single points on those structures. optB88-vdW is close kin to rev-vdW-DF2, so their agreement shows little, and RPBE has no dispersion, so it binds large fragments too weakly. A star marks what is adsorbed. Each fragment is alone in its cell on a clean face, where a film that grows is crowded and rough. Energies are electronic, with no zero-point energy unless they say so. The slab is Ni64, with its lowest 32 atoms held, in a cell of 0.85 nm² by 22.5 Å, with a dipole correction. Its k-mesh is 2×2 shifted for structures and 3×3 shifted for energies, which are extrapolated from a Gaussian smearing of 0.2 eV. Each energy had a search for lower electronic states. rev-vdW-DF2's also tested for a magnet, and the other methods have spin only where it found one. Wavenumbers are with the slab held still, so by the reduced mass the stretch of a bond to one of its atoms is too low, by up to about half where that atom is much the lighter. Reactants and products are each at their lowest found, and apart, from runs that aren't among those timed here. Atoms count as bonded within 1.22 times the sum of their covalent radii plus 0.1 Å, and hollows of different stacking aren't told apart.", "search": "The learned potential PET-MAD began 18 scans and 40 guesses with the bonds half made, and refined the lowest, which it also tried at 24 other places. Another learned potential climbed from 32 copies of the lowest tops. DFT tried 1 of the lowest paths, and a lower one may exist. Moves between sites and conformers are taken to be faster than the step. One calculator jumped between all these structures, which is the likely cause of any warning on its trajectory's energy.", "known_errors": ["Against 15 barriers of small molecules on Ru, Rh, Ir and NiAl, derived from measurements (three are those of functionals that match molecular beams, one of them RPBE), the mean absolute error was 0.41 eV (46% of the mean size) in rev-vdW-DF2, 0.50 (55%) in r²SCAN+rVV10, 0.35 (39%) in optB88-vdW and 0.16 (18%) in RPBE. On average rev-vdW-DF2 put the 7 from the gas 0.56 eV (77%) too low, the 5 splittings on the surface 0.29 eV (31%) too low and the 3 recombinations 0.28 eV (22%) too high. In rev-vdW-DF2, 29 differences between them of over 0.2 eV (0.87 on average) were 58% off, and 86% had the right sign. So rev-vdW-DF2 missed our pass mark (0.2 eV and 25%, with differences under 50% off and 85% right in sign). RPBE met it. Trends between faces are barely tested. No measured case had a halogen, a precursor or a large ligand, or was on Mo or a silicide.", "A random 162 steps were searched again on PET-MAD alone, about three times as hard and from another seed. In rev-vdW-DF2 its top was over 0.1 eV lower (about 14% of a typical barrier) in 24, and that much higher in 11. Only 10 of the lower ones were converged saddles that lead to the products, and those were at most 0.5 eV lower.", "As a test of the program alone, VASP made r²SCAN+rVV10 single points on the same structures for 1099 steps of smaller fragments without spin. Its barriers differed from our DFT code's by a mean 0.004 eV (0.6% of their mean size), and by at most 0.03."], "outcome": "The top is a saddle that was converged on DFT's forces, with a negative curvature along its mode. DFT relaxations from its two sides gave the structures before and after it. Those could stop at 0.05 eV/Å, so either may be a shelf and no true minimum.", "top_above_the_reactants_eV": {"rev-vdW-DF2": 0.41, "r²SCAN+rVV10": 0.41, "optB88-vdW": 0.43, "RPBE": 0.46, "range": "0.05 eV, 12% of their mean size (0.02 eV without RPBE)"}, "reaction_energy_eV": {"rev-vdW-DF2": -0.2, "r²SCAN+rVV10": -0.24, "optB88-vdW": -0.25, "RPBE": -0.95, "range": "0.75 eV, 183% of their mean size (0.05 eV without RPBE)", "signs": "agree"}, "rates": {"about": "By transition-state theory, at kT/h over the highest in free energy of the top and the two sides, with no tunnelling, diffusion or count of equivalent paths. Where two fragments meet, a constant is per site, and is to be multiplied by both coverages. The adsorbate's atoms vibrate harmonically on a rigid slab, with imaginary modes and those under 50 cm⁻¹ raised to that, which understates the entropy of what is loosely bound.", "°C": [200, 300, 400], "forward": {"rev-vdW-DF2_zero_point_change_to_the_top_eV": -0.03, "rev-vdW-DF2_prefactor_over_the_top_at_300_°C_per_s": "7.0e+12", "log10_rate_constant_per_s": {"rev-vdW-DF2": [8.8, 9.6, 10.1], "r²SCAN+rVV10": [8.8, 9.6, 10.1], "optB88-vdW": [8.6, 9.3, 9.9], "RPBE": [8.3, 9.1, 9.7], "range": [0.5, 0.5, 0.4], "range_without_RPBE": [0.2, 0.3, 0.2]}}, "backward": {"rev-vdW-DF2_zero_point_change_to_the_top_eV": -0.07, "rev-vdW-DF2_prefactor_over_the_top_at_300_°C_per_s": "2.7e+11", "log10_rate_constant_per_s": {"rev-vdW-DF2": [5.7, 6.7, 7.5], "r²SCAN+rVV10": [5.3, 6.4, 7.2], "optB88-vdW": [4.9, 6.1, 6.9], "RPBE": [-2.8, -0.3, 1.5], "range": [8.5, 7.0, 6.0], "range_without_RPBE": [0.8, 0.6, 0.6]}}}, "in_rev-vdW-DF2": {"apart": {"cyclo[C(CH3)N(CH3)SiN(CH3)]*": "C to 1 Ni; N to 1 Ni (×2); Si to 3 Ni", "SiN(C(CH3)(NCH3))(CH3)*": "N to 1 Ni; Si to 4 Ni"}, "along_the_path": {"before": {"eV_against_the_top_on_the_structures_mesh": -0.39, "parting_N6–Si11_Å": 1.88, "bonded": "C to 1 Ni; N to 1 Ni (×2); Si to 3 Ni"}, "top": {"eV_against_the_top_on_the_structures_mesh": 0.0, "parting_N6–Si11_Å": 2.24, "bonded": "C to 1 Ni; N to 2 Ni; Si to 3 Ni; N to 1 Ni"}, "after": {"eV_against_the_top_on_the_structures_mesh": -0.19, "parting_N6–Si11_Å": 2.74, "bonded": "C to 1 Ni; N to 2 Ni; Si to 3 Ni; N to 1 Ni"}}, "at_the_top": {"bonds_to_the_slab_Å": {"C5–Ni(s)": [1.97], "N6–Ni(s)": [1.97, 2.27], "Si11–Ni(s)": [2.22, 2.34, 2.56], "N12–Ni(s)": [2.0]}, "own_bonds_Å": {"C1–C5": 1.51, "C5–N6": 1.45, "N6–C7": 1.48, "N6–Si11": 2.24, "C5–N12": 1.46, "Si11–N12": 1.88, "N12–C13": 1.47}, "bader_charge_e": -0.04, "bader_charges_e": {"C1": 0.02, "C5": 0.51, "N6": -1.08, "C7": 0.3, "Si11": 1.0, "N12": -1.27, "C13": 0.31}, "work_function_eV": {"clean": 5.33, "with_it": 3.93}, "d_band_centre_of_the_bonded_atoms_when_clean_eV": -1.46, "moment_of_the_cell_μB": {"clean": 41.45, "with_it": 39.91}, "largest_move_of_a_slab_atom_Å": 0.13, "wavenumbers_cm-1": "235i 85 102 128 164 188 198 225 237 255 273 297 303 313 327 416 479 566 608 715 821 988 1004 1068 1077 1086 1095 1127 1146 1212 1344 1382 1388 1408 1411 1421 1426 1432 1438 2892 2899 2905 2966 2968 2991 2995 3011 3027", "structure_Å": "C1 0.00 0.00 3.00; H2 -0.98 -0.50 2.95; H3 0.77 -0.76 2.81; H4 0.14 0.41 4.02; C5 0.09 1.08 1.95; N6 1.38 1.72 1.74; C7 2.41 1.61 2.80; H8 3.23 2.29 2.54; H9 1.99 1.91 3.78; H10 2.81 0.59 2.87; Si11 0.28 3.66 1.87; N12 -0.86 2.18 2.03; C13 -2.03 2.07 2.91; H14 -2.67 1.23 2.60; H15 -2.61 2.99 2.82; H16 -1.72 1.93 3.96; Ni(s) -0.09 0.47 0.09; Ni(s) 1.31 2.68 0.02; Ni(s) 2.39 0.54 0.09; Ni(s) -0.04 4.87 0.04; Ni(s) -1.28 2.63 0.12"}}, "run_times": ["a search for a fragment's poses with the learned potential PET-MAD (80 atoms): 656 s on 16 vCPUs (AMD EPYC).", "a search for a step's saddles with the learned potential PET-MAD (80 atoms): 577 s on 16 vCPUs (Intel Xeon).", "rev-vdW-DF2 search for a saddle and its ends in our DFT code, with the learned potential PET-MAD choosing the steps (80 atoms): 999 s on 16 vCPUs (Intel Xeon).", "rev-vdW-DF2 relaxation of a slab in our DFT code (64 atoms): 78 s on 16 vCPUs (AMD EPYC).", "rev-vdW-DF2 single point on a slab in our DFT code, with a search for lower electronic states, 3 runs (64 to 80 atoms): 145 to 293 s each on 16 vCPUs (AMD EPYC, Intel Xeon).", "r²SCAN+rVV10 single point on a slab in our DFT code, with a search for lower electronic states, 2 runs (64 to 80 atoms): 550 to 1,204 s each on 16 vCPUs (Intel Xeon).", "optB88-vdW single point on a slab in our DFT code, with a search for lower electronic states, 2 runs (64 to 80 atoms): 158 to 374 s each on 16 vCPUs (AMD EPYC, Intel Xeon).", "RPBE single point on a slab in our DFT code, with a search for lower electronic states, 2 runs (64 to 80 atoms): 140 to 316 s each on 16 vCPUs (AMD EPYC, Intel Xeon).", "searches for saddles and their ends with a learned potential, and not DFT (80 atoms): 20 s on one shared H100.", "rev-vdW-DF2 force constants of an adsorbate by finite differences in our DFT code, 3 runs (80 atoms): 839 to 1,003 s each on 16 vCPUs (Intel Xeon)."]}